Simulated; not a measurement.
{"formula": "CaSn2O5", "space_group": "P-1", "property": "electric field gradients and quadrupole couplings", "method": {"name": "r²SCAN", "program": "dft", "known_error": "In our tests on 74 crystals, 83 quadrupole couplings of various elements lay typically 10% from the measured ones, and within 25% four times in five, though small ones can be far off."}, "notes": ["The gradients are for atoms at rest. Vzz is the tensor's principal value of largest size. A coupling is the size of eQVzz/h, for the isotope's tabulated quadrupole moment Q (Stone, IAEA, INDC(NDS)-0833, 2021). A site's number counts its element's sites in the structure's order.", "Spin–orbit coupling is left out, which can move the gradients at and beside Sn. In our tests it moved some heavy elements' by next to nothing, and Bi's in Bi₂Se₃ by over half.", "The remaining notes are on the crystal's structure and ground state.", "The gap of an oxide of Zn, Cd, In or tetravalent Sn in r²SCAN is often half the real one."], "caution": "Some of these results are doubtful; see the notes after them.", "values": {"sites": {"Ca": {"Vzz_1e21_V_per_m2": -2.15, "asymmetry": 0.25, "isotope": "43Ca", "quadrupole_coupling_size_MHz": 2.12, "highest_NQR_line_MHz": 0.452}, "Sn1": {"Vzz_1e21_V_per_m2": 12.2, "asymmetry": 0.81}, "Sn2": {"Vzz_1e21_V_per_m2": 6.43, "asymmetry": 0.39}, "Sn3": {"Vzz_1e21_V_per_m2": -7.26, "asymmetry": 0.69}, "O1": {"Vzz_1e21_V_per_m2": 7.54, "asymmetry": 0.8, "Vzz_axis": "at 31° to its shortest bond (to Sn)", "isotope": "17O", "quadrupole_coupling_size_MHz": 4.67, "highest_NQR_line_MHz": 1.28}, "O2": {"Vzz_1e21_V_per_m2": -8.0, "asymmetry": 0.58, "Vzz_axis": "at 85° to its shortest bond (to Sn)", "isotope": "17O", "quadrupole_coupling_size_MHz": 4.95, "highest_NQR_line_MHz": 1.4}, "O3": {"Vzz_1e21_V_per_m2": 11.1, "asymmetry": 0.29, "Vzz_axis": "at 19° to its shortest bond (to Sn)", "isotope": "17O", "quadrupole_coupling_size_MHz": 6.88, "highest_NQR_line_MHz": 2.03}, "O4": {"Vzz_1e21_V_per_m2": 11.6, "asymmetry": 0.32, "Vzz_axis": "at 18° to its shortest bond (to Sn)", "isotope": "17O", "quadrupole_coupling_size_MHz": 7.17, "highest_NQR_line_MHz": 2.11}, "O5": {"Vzz_1e21_V_per_m2": -5.67, "asymmetry": 0.9, "Vzz_axis": "at 78° to its shortest bond (to Sn)", "isotope": "17O", "quadrupole_coupling_size_MHz": 3.51, "highest_NQR_line_MHz": 0.944}}}, "structure": {"cell": {"a": 5.417, "b": 6.108, "c": 7.461, "alpha": 108.29, "beta": 92.13, "gamma": 114.24}, "sites": [["Ca", "2i", 0.3464, 0.7024, 0.2499], ["Sn", "1a", 0, 0, 0], ["Sn", "1b", 0, 0, 0.5], ["Sn", "2i", 0.3706, 0.7363, 0.7628], ["O", "2i", 0.0256, 0.669, 0.871], ["O", "2i", 0.2032, 0.0309, 0.2626], ["O", "2i", 0.263, 0.8581, 0.5656], ["O", "2i", 0.3036, 0.371, 0.6477], ["O", "2i", 0.407, 0.1786, 0.9767]], "relaxed_in": "r²SCAN", "starting_structure": "a guess, made by putting other elements into another crystal's structure, and relaxing or resizing it with learned potentials"}, "ground_state": {"method": "r²SCAN", "program": "dft", "energy_above_hull_meV_per_atom": 68, "magnetic_order": "none"}, "notes_on_the_results": {"notes": ["By Löwdin's projections, O2's p orbital along the axis of Vzz holds 1.82 electrons, and the two across it 1.62 each on average; O3's p orbital along the axis of Vzz holds 1.51 electrons, and the two across it 1.79 each on average; O4's p orbital along the axis of Vzz holds 1.51 electrons, and the two across it 1.80 each on average. These counts move charge from anions to cations, so they compare only between sites with like neighbours, and to about 0.03 electron. In our tests such counts followed large changes of a gradient, but not always those of about 10%.", "Where the asymmetry is near 1, Vzz's sign and axis say little.", "The remaining notes are on the crystal's structure and ground state.", "Learned potentials relaxed some other structures of this formula and put them higher, and DFT didn't calculate them, so one may still be lower."]}, "run_times": {"this_property": ["r²SCAN single point with electric field gradients (16 atoms, 192 k-points): 9 s on 16 vCPUs (AMD EPYC).", "r²SCAN single point (16 atoms, 192 k-points): 21 s on 16 vCPUs (AMD EPYC).", "Together these used 8.0 vCPU-minutes."]}}